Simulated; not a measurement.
{"title": "Next cycle's ligand exchange, on α-cristobalite SiO₂(101) with 4.9 single silanols per nm²: first BCl₃ binds at O–H and loses Cl as HCl; then H₂O replaces the grafted group's Cl with OH, releasing HCl (twice); and in this step HfCl₄ binds at the grafted group's O–H and loses Cl as HCl", "sort": "next cycle's ligand exchange", "process": "Steps of this sort occur in a precursor's half-cycle of atomic layer deposition. These molecules and this surface are one of many combinations that were calculated for comparison, and need not be a working process.", "equation": "B–O–H* + HfCl₄ → B–O–HfCl₃* + HCl", "notation": "A star marks what is bound to the surface. The atoms before a grafted atom count the surface's hydrogens that its ligands have taken, and it may be bonded to more.", "surface": "α-cristobalite SiO₂(101) with 4.9 single silanols per nm², carrying the product of O–H* + BCl₃ → O–BCl₂* + HCl, and then of O–BCl₂* + H₂O → O–BCl(OH)* + HCl, and then of O–BCl(OH)* + H₂O → O–B(OH)₂* + HCl. Its B atom is bonded to one O of the face's own", "molecules": ["BCl₃, boron trichloride", "H₂O, water", "HfCl₄, hafnium tetrachloride", "HCl, hydrogen chloride"], "series": [{"series": "on α-cristobalite SiO₂(101) with 4.9 single silanols per nm²: first BCl₃ binds at O–H and loses Cl as HCl; then H₂O replaces the grafted group's Cl with OH, releasing HCl (twice); and in this step MCl₄ binds at the grafted group's O–H and loses Cl as HCl", "what_changes": "the central atom M", "here": "Hf"}, {"series": "on α-cristobalite SiO₂(101) with 4.9 single silanols per nm²: first BCl₃ binds at O–H and loses Cl as HCl; then H₂O replaces the grafted group's Cl with OH, releasing HCl (twice); and in this step HfL₄ binds at the grafted group's O–H and loses L as HL", "what_changes": "the ligand L", "here": "Cl"}, {"series": "on α-cristobalite SiO₂(101) with 4.9 single silanols per nm², at a grafted M–OH: HfCl₄ binds at O–H and loses Cl as HCl", "what_changes": "the hydroxide or amide that is grafted beneath", "here": "B(OH)₂"}], "method": {"slab": "The slab was cut from the bulk crystal, with two sheets of tetrahedra. Its lowest layers are held at the bulk's places, and their cut bonds are capped with H. Its top was annealed with the learned potential PET-MAD-S 1.6, and r²SCAN+rVV10 then chose among several forms. The cell has r²SCAN+rVV10's own lattice constants. For this record DFT relaxed all but the 40 held atoms of the slab's 116 (BSi₃₂H₁₇O₆₆), in a periodic cell of 12.86 by 12.86 Å at 99° (1.63 nm²) that is 25 Å high.", "dft": "Plane-wave PAW DFT in our DFT code, with a cutoff of 540 eV (around which the plane waves fade out), the Γ point alone, Gaussian smearing of 0.01 eV and a dipole correction. Each gas is one molecule in a box, at the same cutoff. Structures were converged on r²SCAN+rVV10's own forces, to 0.03 eV/Å unless a doubt says otherwise, by our optimiser, in which a learned potential only chooses the next point. Each energy is then a single point with a search for lower electronic states, magnetic ones included. The values in HSE06-D3(BJ), rev-vdW-DF2, RPBE and ωB97M-V are such single points on r²SCAN+rVV10's structures, and not those methods' own minima or saddles. RPBE has no dispersion term, so can put a state that dispersion binds, as it does a large adsorbed molecule, far too high.", "search": "Paths were searched with the potential PET-MAD (PET-MAD-S 1.6, learned from r²SCAN without spin), with D3(BJ) added. From 6 choices of reacting atoms it relaxed 217 poses with the bonds half made, tried to climb from 32 of them to saddles, and drove the bonds from 20 other starts, and found 42 paths, repeats included. The choices were of these sorts: at an OH bonded to one B, with that group's own hydrogen; at an OH bonded to one B, with the proton of a neighbour, an OH bonded to one B. A second learned potential made 157 further searches for saddles and relaxed 200 poses of the adsorbed gas. The path that is given began as the second potential's proposal. 7 of the lowest paths were then tried in DFT. The record gives one that runs downhill from the gas if there is one, and otherwise the lowest, preferring those without side reactions. Each saddle has a negative curvature in DFT, and was followed down on both sides. A lower path, or another reaction altogether, may exist. Any barrier between the gas and the path's start wasn't searched for in DFT. For the adsorbed gas, DFT also began from a like step's form, with this step's elements put in and relaxed on a learned potential.", "zero_point_terms": "They are harmonic, from the vibrations of 8 atoms at and around the reacting bonds, with all the others held. Each is for r²SCAN+rVV10's own states, and needn't suit a method whose value is between others.", "warnings": "The optimiser's points go through the program's interface for dynamics, which can warn of a trajectory's energy whenever the search jumps to an unrelated structure. A real change of electronic state at a given structure shows against its single point, and is then listed as a doubt."}, "known_errors": ["This sort of step missed our check against measurements. Against 4 measured apparent activation energies, of silanes with silica's OH and of water with Al–CH₃, with zero-point terms added, r²SCAN+rVV10 was off by 0.27 eV on average (31% of their mean size), and too low in 2. On the same structures the error was 0.26 eV (30%) in HSE06-D3(BJ), 0.28 eV (33%) in rev-vdW-DF2, 0.48 eV (56%) in RPBE. Of 5 differences over 0.3 eV between those cases, r²SCAN+rVV10 had the right sign in 3, and was off by 0.45 eV (55%) on average. One reference was measured in supercritical CO₂, and one is our slope through two measured rates. No barrier of a metal precursor, or on a nitride, was checked. As a rough test of energies, one molecule's ligand exchanges in r²SCAN+rVV10 released this share of a whole cycle's measured heat, which includes the film's condensation: 72% for Al₂O₃.", "In 97 random steps of this kind, searched with one potential, a second search with twice the tries found a path more than 0.1 eV lower, or one with no barrier, in 16, where barriers averaged 0.9 eV. Three slower ones hadn't ended, and neither search can find a mechanism that wasn't among its routes.", "On our structures, mostly of non-metals, VASP's single points repeated 133 of r²SCAN+rVV10's barriers to 0.008 eV on average (1% of their mean size), and 159 reaction energies to 0.012 eV (1%). A finer k-mesh moved such values by under 0.01 eV on average (under 1%), and by 0.17 eV at most.", "Energies are electronic ones, extrapolated to no smearing, with no zero-point, thermal or entropy terms and no spin–orbit coupling. They hold for this slab and coverage, and the slab's size wasn't varied for this case."], "reacting_bonds": {"site_and_mechanism": "at an OH bonded to one B, with that group's own hydrogen", "bonds_to_form": ["H116–Cl119", "Hf117–O114"], "bonds_to_break": ["O114–H116"], "bonds_free_to_break_or_stay": ["Hf117–Cl119"]}, "outcome": "One saddle was found on the path. The path's largest rise is from the adsorbed complex to the products apart.", "values": [{"quantity": "barrier", "definition": "The energy of the saddle less that of the adsorbed complex. The path itself starts 0.19 eV above the latter, and no barrier between those two was calculated.", "eV": {"r²SCAN+rVV10": 0.89, "HSE06-D3(BJ)": 0.93, "rev-vdW-DF2": 0.79, "RPBE": 0.81, "ωB97M-V": 1.0}, "agreement": "The slab's 4 methods with dispersion span 0.21 eV, or 24% of r²SCAN+rVV10's value.", "zero_point_term_to_add_eV": {"r²SCAN+rVV10": -0.17}}, {"quantity": "saddle's energy from the gas", "definition": "The energy of the saddle less that of the reactants apart. It's negative where the saddle lies below the gas's level.", "eV": {"r²SCAN+rVV10": -0.41, "HSE06-D3(BJ)": -0.36, "rev-vdW-DF2": -0.23, "RPBE": 0.82, "ωB97M-V": -0.41}, "agreement": "The slab's 4 methods with dispersion agree on the sign, and span 0.18 eV, or 44% of r²SCAN+rVV10's value. RPBE, without dispersion, has the opposite sign to r²SCAN+rVV10.", "zero_point_term_to_add_eV": {"r²SCAN+rVV10": -0.14}}, {"quantity": "reverse barrier", "definition": "The energy of the saddle less that of the path's end.", "eV": {"r²SCAN+rVV10": 0.27, "HSE06-D3(BJ)": 0.3, "rev-vdW-DF2": 0.27, "RPBE": 0.31, "ωB97M-V": 0.33}, "agreement": "The slab's 4 methods with dispersion span 0.06 eV, or 22% of r²SCAN+rVV10's value.", "zero_point_term_to_add_eV": {"r²SCAN+rVV10": -0.06}}, {"quantity": "largest rise", "definition": "Each method's own largest rise from one state to a later one, between the reactants and the products, among the states that it calculated. In r²SCAN+rVV10 it's from the adsorbed complex to the products apart.", "eV": {"r²SCAN+rVV10": 1.21, "HSE06-D3(BJ)": 1.14, "rev-vdW-DF2": 1.0, "RPBE": 0.82, "ωB97M-V": 1.2}, "agreement": "The slab's 4 methods with dispersion span 0.21 eV, or 17% of r²SCAN+rVV10's value.", "zero_point_term_to_add_eV": {"r²SCAN+rVV10": -0.18}}, {"quantity": "adsorption energy", "definition": "The energy of the adsorbed complex less that of the reactants apart. It's negative where the gas binds, before it reacts. Only places near the reacting sites were searched.", "eV": {"r²SCAN+rVV10": -1.29, "HSE06-D3(BJ)": -1.3, "rev-vdW-DF2": -1.02, "RPBE": 0.02, "ωB97M-V": -1.4}, "agreement": "The slab's 4 methods with dispersion agree on the sign, and span 0.38 eV, or 29% of r²SCAN+rVV10's value.", "zero_point_term_to_add_eV": {"r²SCAN+rVV10": 0.03}}, {"quantity": "reaction energy", "definition": "The energy of the products apart less that of the reactants apart. It's negative where the step releases energy. The surface after was relaxed from this path's end, and may not be in its lowest form.", "eV": {"r²SCAN+rVV10": -0.09, "HSE06-D3(BJ)": -0.16, "rev-vdW-DF2": -0.02, "RPBE": 0.41, "ωB97M-V": -0.2}, "agreement": "The slab's 4 methods with dispersion agree on the sign, and span 0.18 eV. RPBE, without dispersion, has the opposite sign to r²SCAN+rVV10.", "zero_point_term_to_add_eV": {"r²SCAN+rVV10": -0.15}}, {"quantity": "reaction energy to the lowest product found", "definition": "The same equation's energy, to the lowest product of a separate search over sites and conformers, which a learned potential proposed and DFT relaxed. No path to that product was calculated. This case's series take this value. Its route or site, before it relaxed: at an OH bonded to one B, with the proton of a neighbour, an OH bonded to one B. In it O111 is bonded to H116, B110 and Hf117; O114 is bonded to B110 and Hf117; H116 is bonded to O111; Hf117 is bonded to O114, Cl118, O111, Cl120, O103 and Cl121.", "eV": {"r²SCAN+rVV10": -0.35, "HSE06-D3(BJ)": -0.37, "rev-vdW-DF2": -0.21, "RPBE": 0.34, "ωB97M-V": -0.46}, "agreement": "The slab's 4 methods with dispersion agree on the sign, and span 0.25 eV, or 71% of r²SCAN+rVV10's value. RPBE, without dispersion, has the opposite sign to r²SCAN+rVV10."}, {"quantity": "reaction energy before anything leaves", "definition": "The energy of the path's end less that of the reactants apart.", "eV": {"r²SCAN+rVV10": -0.68, "HSE06-D3(BJ)": -0.67, "rev-vdW-DF2": -0.5, "RPBE": 0.52, "ωB97M-V": -0.74}, "agreement": "The slab's 4 methods with dispersion agree on the sign, and span 0.24 eV, or 35% of r²SCAN+rVV10's value. RPBE, without dispersion, has the opposite sign to r²SCAN+rVV10.", "zero_point_term_to_add_eV": {"r²SCAN+rVV10": -0.08}}, {"quantity": "desorption energy of what leaves", "definition": "The energy of the products apart less that of the path's end. It includes the surface's relaxation afterwards, and no barrier to it was searched for.", "eV": {"r²SCAN+rVV10": 0.59, "HSE06-D3(BJ)": 0.5, "rev-vdW-DF2": 0.48, "RPBE": -0.1, "ωB97M-V": 0.54}, "agreement": "The slab's 4 methods with dispersion agree on the sign, and span 0.11 eV, or 19% of r²SCAN+rVV10's value. RPBE, without dispersion, has the opposite sign to r²SCAN+rVV10.", "zero_point_term_to_add_eV": {"r²SCAN+rVV10": -0.07}}], "rate_constants": {"about": "log₁₀ of rates in s⁻¹ over one saddle at one site, by harmonic transition-state theory. Each takes its method's energies, and r²SCAN+rVV10's quantum vibrations of the atoms that the zero-point terms cover, with those under 50 cm⁻¹ raised to that. The spread is that of the methods with dispersion. It isn't the whole error, since tunnelling, other paths, anharmonic motion and the other atoms' entropy are left out. None is given where a barrier is too low for the theory, or from a molecule that the method binds by under 3kT. They haven't been checked against measurements, and aren't rates of growth or etching.", "tables": [{"of": "From the gas over the saddle. It's for a free site and an ideal gas at 1 Torr, and holds while adsorbed molecules mostly desorb again. None is given where they would mostly fill the site. The products lie above this saddle, so the whole step can be far slower.", "rates": [{"celsius": 200, "log10_per_second": {"r²SCAN+rVV10": null, "HSE06-D3(BJ)": null, "rev-vdW-DF2": 3.7, "RPBE": -7.5, "ωB97M-V": null}}, {"celsius": 300, "log10_per_second": {"r²SCAN+rVV10": null, "HSE06-D3(BJ)": 4.3, "rev-vdW-DF2": 3.2, "RPBE": -6.1, "ωB97M-V": null}}, {"celsius": 400, "log10_per_second": {"r²SCAN+rVV10": 4.1, "HSE06-D3(BJ)": 3.8, "rev-vdW-DF2": 2.8, "RPBE": -5.0, "ωB97M-V": 4.1}, "spread_in_decades": 1.3}]}, {"of": "From the adsorbed complex over the saddle. The molecule can desorb instead, so this doesn't rank gases by how readily they react. The products lie above this saddle, so the whole step can be far slower.", "rates": [{"celsius": 100, "log10_per_second": {"r²SCAN+rVV10": 3.1, "HSE06-D3(BJ)": 2.5, "rev-vdW-DF2": 4.5, "RPBE": null, "ωB97M-V": 1.7}, "spread_in_decades": 2.8}, {"celsius": 200, "log10_per_second": {"r²SCAN+rVV10": 5.2, "HSE06-D3(BJ)": 4.7, "rev-vdW-DF2": 6.3, "RPBE": null, "ωB97M-V": 4.1}, "spread_in_decades": 2.2}, {"celsius": 300, "log10_per_second": {"r²SCAN+rVV10": 6.6, "HSE06-D3(BJ)": 6.2, "rev-vdW-DF2": 7.5, "RPBE": null, "ωB97M-V": 5.7}, "spread_in_decades": 1.8}, {"celsius": 400, "log10_per_second": {"r²SCAN+rVV10": 7.6, "HSE06-D3(BJ)": 7.3, "rev-vdW-DF2": 8.4, "RPBE": null, "ωB97M-V": 6.8}, "spread_in_decades": 1.6}]}, {"of": "Backwards from the path's end over the saddle. The molecule can desorb instead, so this doesn't rank gases by how readily they react.", "rates": [{"celsius": 100, "log10_per_second": {"r²SCAN+rVV10": 9.7, "HSE06-D3(BJ)": 9.3, "rev-vdW-DF2": 9.8, "RPBE": null, "ωB97M-V": 8.9}, "spread_in_decades": 0.9}, {"celsius": 200, "log10_per_second": {"r²SCAN+rVV10": 10.3, "HSE06-D3(BJ)": 10.0, "rev-vdW-DF2": 10.4, "RPBE": null, "ωB97M-V": 9.7}, "spread_in_decades": 0.7}, {"celsius": 300, "log10_per_second": {"r²SCAN+rVV10": 10.8, "HSE06-D3(BJ)": 10.5, "rev-vdW-DF2": 10.8, "RPBE": null, "ωB97M-V": 10.2}, "spread_in_decades": 0.6}, {"celsius": 400, "log10_per_second": {"r²SCAN+rVV10": 11.0, "HSE06-D3(BJ)": 10.8, "rev-vdW-DF2": 11.1, "RPBE": null, "ωB97M-V": 10.6}, "spread_in_decades": 0.5}]}]}, "states": {"about": "All of these are r²SCAN+rVV10's, unless a key names another method. An atom's number is its place in the cell, and a bonded neighbour is any atom within about 1.3 times the sum of the covalent radii, which at a saddle can be a mere contact. Energies count from the surface before the step, with any arriving gas far away. An imaginary wavenumber is from DFT's curvature along a direction that the optimiser's model gave, so its size is a lower limit. Stiff vibrations are the harmonic ones above 1300 cm⁻¹, of the atoms around the reacting bonds alone. A slab's gap and edges are those of the whole thin slab at its k-points, surface states and underside included, so they aren't the material's own. Where a molecule has no bound empty level, its LUMO is a state of its box. The dipole is the whole cell's, and is positive where its positive end is on top.", "in_order": [{"state": "the surface before the step", "is": "a minimum", "lengths_Å": {"O114–H116": 0.96}, "stiff_vibrations_per_cm": [1360, 3840], "bonded_neighbours_Å": {"O114": "H116 0.96, B110 1.37", "H116": "O114 0.96"}, "bader_charges_e": {"O114": -1.4, "H116": 0.61}, "gap_eV": {"r²SCAN+rVV10": 6.64, "HSE06-D3(BJ)": 7.72}, "band_edges_from_the_vacuum_eV": {"r²SCAN+rVV10": {"highest_filled": -8.06, "lowest_empty": -1.41}, "HSE06-D3(BJ)": {"highest_filled": -8.96, "lowest_empty": -1.24}}, "dipole_e_Å": 0.04}, {"state": "the arriving gas", "is": "a molecule of HfCl₄", "lengths_Å": {"Hf117–Cl119": 2.3}, "bonded_neighbours_Å": {"Hf117": "Cl119 2.30, Cl118 2.30, Cl120 2.30, Cl121 2.30", "Cl119": "Hf117 2.30"}, "bader_charges_e": {"Hf117": 2.39, "Cl119": -0.6}, "homo_lumo_gap_eV": {"r²SCAN+rVV10": 5.88, "HSE06-D3(BJ)": 6.82}}, {"state": "the adsorbed complex", "is": "a minimum off the path, the lowest that was found with the gas whole, which may lie at another site", "energy_eV": -1.29, "lengths_Å": {"Hf117–Cl119": 2.37, "Hf117–O104": 2.32, "Hf117–O114": 2.34}, "stiff_vibrations_per_cm": [1376, 3524], "bonded_neighbours_Å": {"O104": "H112 0.98, Si82 1.66, Hf117 2.32", "O114": "H116 0.98, B110 1.41, Hf117 2.34", "Hf117": "Cl120 2.32, Cl118 2.33, Cl119 2.37, Cl121 2.48, O104 2.32, O114 2.34", "Cl119": "Hf117 2.37"}, "bader_charges_e": {"O104": -1.47, "O114": -1.45, "Hf117": 2.52, "Cl119": -0.64, "sum over the atoms from the gas": -0.04}, "gap_eV": {"r²SCAN+rVV10": 5.22, "HSE06-D3(BJ)": 6.18}, "dipole_e_Å": -0.73, "other_bonds_since_the_reactants": "O104–Hf117 formed"}, {"state": "the path's start", "is": "a minimum", "energy_eV": -1.11, "lengths_Å": {"H116–Cl119": 2.7, "Hf117–O114": 2.29, "O114–H116": 0.98, "Hf117–Cl119": 2.37}, "stiff_vibrations_per_cm": [3459], "bonded_neighbours_Å": {"O114": "H116 0.98, B110 1.42, Hf117 2.29", "H116": "O114 0.98", "Hf117": "O104 2.29, O114 2.29, Cl120 2.32, Cl118 2.35, Cl119 2.37, Cl121 2.47", "Cl119": "Hf117 2.37"}, "bader_charges_e": {"O114": -1.47, "H116": 0.66, "Hf117": 2.53, "Cl119": -0.64, "sum over the atoms from the gas": -0.06}, "gap_eV": {"r²SCAN+rVV10": 5.28, "HSE06-D3(BJ)": 6.24}, "dipole_e_Å": -0.62, "other_bonds_since_the_reactants": "O104–Hf117 formed"}, {"state": "the saddle", "is": "a saddle", "energy_eV": -0.41, "lengths_Å": {"H116–Cl119": 1.42, "Hf117–O114": 2.08, "O114–H116": 1.44, "Hf117–Cl119": 2.71}, "angles_deg": {"O114–H116–Cl119": 145, "Hf117–Cl119–H116": 63, "H116–O114–Hf117": 85, "Cl119–Hf117–O114": 68}, "imaginary_wavenumber_per_cm": 388, "stiff_vibrations_per_cm": [1317, 1592], "bonded_neighbours_Å": {"O114": "B110 1.37, Hf117 2.08", "H116": "Cl119 1.42", "Hf117": "O114 2.08, O104 2.26, Cl120 2.32, Cl121 2.37, Cl118 2.37, Cl119 2.71", "Cl119": "H116 1.42, Hf117 2.71"}, "bader_charges_e": {"O114": -1.48, "H116": 0.48, "Hf117": 2.56, "Cl119": -0.5}, "gap_eV": {"r²SCAN+rVV10": 5.34, "HSE06-D3(BJ)": 6.32}, "dipole_e_Å": -0.47, "other_bonds_since_the_reactants": "O104–Hf117 formed"}, {"state": "the path's end", "is": "a minimum", "energy_eV": -0.68, "lengths_Å": {"H116–Cl119": 1.33, "Hf117–O114": 1.98, "O114–H116": 2.86, "Hf117–Cl119": 2.83}, "stiff_vibrations_per_cm": [1387, 2345], "bonded_neighbours_Å": {"O114": "B110 1.34, Hf117 1.98", "H116": "Cl119 1.33", "Hf117": "O114 1.98, O104 2.29, Cl120 2.33, Cl121 2.37, Cl118 2.39, Cl119 2.83", "Cl119": "H116 1.33, Hf117 2.83"}, "bader_charges_e": {"O114": -1.5, "H116": 0.41, "Hf117": 2.56, "Cl119": -0.4}, "gap_eV": {"r²SCAN+rVV10": 5.32, "HSE06-D3(BJ)": 6.3}, "dipole_e_Å": -0.6, "other_bonds_since_the_reactants": "O104–Hf117 formed"}, {"state": "the surface after the step", "is": "a minimum", "lengths_Å": {"Hf117–O114": 1.93}, "stiff_vibrations_per_cm": [1343], "bonded_neighbours_Å": {"O114": "B110 1.36, Hf117 1.93", "Hf117": "O114 1.93, O104 2.29, Cl118 2.32, Cl120 2.33, Cl121 2.40"}, "bader_charges_e": {"O114": -1.47, "Hf117": 2.54}, "gap_eV": {"r²SCAN+rVV10": 5.58, "HSE06-D3(BJ)": 6.55}, "band_edges_from_the_vacuum_eV": {"r²SCAN+rVV10": {"highest_filled": -8.16, "lowest_empty": -2.58}, "HSE06-D3(BJ)": {"highest_filled": -8.79, "lowest_empty": -2.24}}, "dipole_e_Å": -0.45, "other_bonds_since_the_reactants": "O104–Hf117 formed"}, {"state": "the leaving gas", "is": "a molecule of HCl", "lengths_Å": {"H116–Cl119": 1.28}, "stiff_vibrations_per_cm": [2973], "bonded_neighbours_Å": {"H116": "Cl119 1.28", "Cl119": "H116 1.28"}, "bader_charges_e": {"H116": 0.29, "Cl119": -0.29}, "homo_lumo_gap_eV": {"r²SCAN+rVV10": 7.77, "HSE06-D3(BJ)": 8.29}}]}, "structures": {"about": "Positions in Å of the reacting groups and the atoms that hold them, with the vacuum along +z. The slab is periodic in its plane, so two bonded atoms may be printed a cell apart. The minima and saddles are r²SCAN+rVV10's.", "the path's start": "O104 1.21 14.45 14.03; B110 1.61 11.31 15.03; O114 2.35 12.34 15.65; H116 3.26 12.39 15.27; Hf117 1.56 14.40 16.29; Cl118 0.54 16.52 16.23; Cl119 3.79 14.99 15.76; Cl120 1.78 14.02 18.57; Cl121 -0.50 13.04 16.05", "the saddle": "O104 1.16 14.39 14.02; B110 1.92 11.39 14.97; O114 2.13 12.51 15.73; H116 3.35 13.27 15.59; Hf117 1.29 14.34 16.27; Cl118 0.88 16.65 15.93; Cl119 3.92 14.56 15.67; Cl120 1.78 14.32 18.54; Cl121 -0.88 13.40 16.34", "the path's end": "O104 1.18 14.40 14.06; B110 1.87 11.41 14.96; O114 1.72 12.44 15.81; H116 4.42 13.20 15.23; Hf117 1.41 14.32 16.34; Cl118 1.58 16.67 15.97; Cl119 4.14 14.44 15.61; Cl120 2.08 14.20 18.57; Cl121 -0.94 14.12 16.59"}, "run_times": ["search for the lowest product with the learned potential PET-MAD and D3(BJ), 4 runs (116 to 121 atoms): 556 to 827 s each on 16 vCPUs (AMD EPYC).", "first guesses at the step's saddles with the learned potential PET-MAD and D3(BJ), 4 runs (116 to 121 atoms): 311 to 747 s each on 16 vCPUs (AMD EPYC).", "relaxations with a learned potential, and not DFT, 5 runs (114 to 121 atoms): 19 to 73 s each on one shared H100.", "checks of the proposed structures with the learned potential PET-MAD and D3(BJ), 5 runs (116 to 121 atoms): 27 to 554 s each on 8 vCPUs (AMD EPYC, Intel Xeon).", "r²SCAN+rVV10 relaxation in our DFT code, with the learned potential PET-MAD choosing the steps, 27 runs (112 to 121 atoms): 25 to 176 s each on 16 vCPUs (AMD EPYC, AMD EPYC 9755, Intel Xeon).", "r²SCAN+rVV10 single point in our DFT code, with a search for lower electronic states, 30 runs (112 to 121 atoms): 36 to 166 s each on 16 vCPUs (AMD EPYC, AMD EPYC 9755, Intel Xeon).", "r²SCAN+rVV10 relaxation of a molecule in our DFT code, with the learned potential PET-MAD choosing the steps, 4 runs (2 to 5 atoms): 12 to 30 s each on 8 vCPUs (AMD EPYC, Intel Xeon).", "r²SCAN+rVV10 single point of a molecule in our DFT code, with a search for lower electronic states, 4 runs (2 to 5 atoms): 15 to 31 s each on 8 vCPUs (AMD EPYC, Intel Xeon).", "search for the step's paths with the learned potential PET-MAD and D3(BJ) (121 atoms): 8,128 s on 16 vCPUs (AMD EPYC).", "searches for saddles and their ends with a learned potential, and not DFT, 3 runs (121 atoms): 30 to 240 s each on one shared H100.", "turning groups about their bonds, with no energies: 3 s on 4 vCPUs (AMD EPYC).", "r²SCAN+rVV10 search for saddles and their ends in our DFT code, with the learned potential PET-MAD choosing the steps (121 atoms): 996 s on 16 vCPUs (AMD EPYC).", "rev-vdW-DF2 single point in our DFT code, with a search for lower electronic states, 2 runs (116 to 119 atoms): 66 to 67 s each on 16 vCPUs (AMD EPYC, Intel Xeon).", "RPBE single point in our DFT code, with a search for lower electronic states, 2 runs (116 to 119 atoms): 38 to 45 s each on 16 vCPUs (AMD EPYC).", "HSE06-D3(BJ) single point in our DFT code, with a search for lower electronic states, 2 runs (116 to 119 atoms): 12 to 21 s each on one H200.", "ωB97M-V single point in our DFT code, with a search for lower electronic states, 2 runs (116 to 119 atoms): 27 to 47 s each on one H200.", "rev-vdW-DF2 single point of a molecule in our DFT code, with a search for lower electronic states, 2 runs (2 to 5 atoms): 21 to 22 s each on 8 vCPUs (AMD EPYC).", "RPBE single point of a molecule in our DFT code, with a search for lower electronic states, 2 runs (2 to 5 atoms): 8 to 10 s each on 8 vCPUs (AMD EPYC).", "HSE06-D3(BJ) single point of a molecule in our DFT code, with a search for lower electronic states, 2 runs (2 to 5 atoms): 20 to 24 s each on 8 vCPUs (AMD EPYC).", "ωB97M-V single point of a molecule in our DFT code, with a search for lower electronic states, 2 runs (2 to 5 atoms): 49 s each on 8 vCPUs (AMD EPYC).", "rev-vdW-DF2 single points on 5 structures in our DFT code, with a search for lower electronic states (121 atoms): 560 s on 16 vCPUs (AMD EPYC 9755).", "RPBE single points on 5 structures in our DFT code, with a search for lower electronic states (121 atoms): 291 s on 16 vCPUs (AMD EPYC 9755).", "HSE06-D3(BJ) single points on 5 structures in our DFT code, with a search for lower electronic states (121 atoms): 66 s on one H100.", "ωB97M-V single points on 5 structures in our DFT code, with a search for lower electronic states (121 atoms): 207 s on one H100.", "r²SCAN+rVV10 force constants by finite differences in our DFT code, 6 runs (116 to 121 atoms): 154 to 935 s each on 16 vCPUs (AMD EPYC, AMD EPYC 9755, Intel Xeon).", "r²SCAN+rVV10 force constants by finite differences in our DFT code, 2 runs (2 to 5 atoms): 42 to 82 s each on 8 vCPUs (AMD EPYC).", "search for paths from the adsorbed complex with the learned potential PET-MAD and D3(BJ) (121 atoms): 2,054 s on 8 vCPUs (AMD EPYC 9755).", "r²SCAN+rVV10 search for a saddle in our DFT code, with the learned potential PET-MAD choosing the steps, 2 runs (121 atoms): 168 to 245 s each on 16 vCPUs (AMD EPYC 9755, Intel Xeon 6975P-C)."]}